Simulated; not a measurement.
{"formula": "KF5", "space_group": "P-1", "property": "refractive index and optical absorption", "method": {"name": "r²SCAN by independent particles, moved to HSE06's gap, without excitons, local fields, phonons or spin–orbit coupling", "program": "dft", "known_error": "In our tests on 54 crystals with direct gaps over 1.2 eV, it missed the refractive index measured below the gap by 3% on average, while Abbe numbers were about a quarter too high, and absorption near the edge was often only half the measured."}, "notes": ["The onsets rest on HSE06's gap, which is too narrow in such halides, and leave out excitons, which lower a real edge and so take back part of that error. In our tests on five, that gap lay from 1.5 eV under the measured edge of absorption to 0.3 above it.", "Coordinates of k are in the reciprocal axes of the conventional cell.", "The remaining notes are on the crystal's structure and ground state.", "DFT overbinds the F₃⁻ ion. In our test of the free ion, F⁻ and F₂ bind by 1.03 eV in CCSD(T), but by 1.76 in r²SCAN and 1.24 in HSE06. So a crystal that holds it can seem more stable than it is, by about that difference for each ion. In our tests on three salts of Br₃⁻ and I₃⁻, which are measured from the solid halogens, r²SCAN and HSE06 differed by under 0.1 eV, against 0.6 to 0.7 for those of F₃⁻.", "The gap of a halide in r²SCAN is typically 25 to 35% too narrow, by our tests."], "values": {"refractive_index_at_long_wavelengths": 1.69, "electronic_permittivity": 2.93, "refractive_index_at_589_nm": 1.76, "refractive_index_at_589_nm_by_polarisation": {"at 39° from c": 1.29, "at 10° from b": 1.85, "at 44° from a": 2.15}, "birefringence_at_long_wavelengths": 0.73, "birefringence_at_589_nm": 0.862, "abbe_number": 12, "onset_of_direct_absorption_at_1_per_μm_eV": 4.16, "onset_above_band_gap_eV": 0.02, "onset_of_direct_absorption_at_10_per_μm_eV": 4.41, "direct_absorption_at_589_nm_per_μm": 0, "efficiency_of_an_ideal_solar_cell_0.5_μm_thick_by_direct_absorption_percent": 0.0}, "structure": {"cell": {"a": 5.546, "b": 5.828, "c": 6.36, "alpha": 91.47, "beta": 97.33, "gamma": 112.06}, "sites": [["K", "2i", 0.207, 0.3014, 0.2379], ["F", "2i", 0.0297, 0.2631, 0.7996], ["F", "2i", 0.2182, 0.8423, 0.0702], ["F", "2i", 0.2852, 0.7399, 0.6183], ["F", "2i", 0.2871, 0.9915, 0.6182], ["F", "2i", 0.3057, 0.3739, 0.6547]], "relaxed_in": "r²SCAN", "starting_structure": "a calculated one from the Materials Project"}, "ground_state": {"method": "r²SCAN", "program": "dft", "energy_above_hull_meV_per_atom": 32, "magnetic_order": "none"}, "notes_on_the_results": {"notes": ["Every transition is moved up by 1.46 eV, which makes the least direct gap 4.15 eV, as in HSE06. That is also its band gap, to within 0.02 eV.", "The transition across r²SCAN's least direct gap, at the zone-boundary point k = (0, 0.5, −0.5), is weak: its Kane energy 2|p|²/m is 0.20 eV, as a mean over polarisations. That is summed over the 2 transitions within about 0.03 eV of the lowest. The first transition at that point whose mean Kane energy is 1 eV or more lies 0.42 eV higher.", "Some polarisation reaches 1 per μm at 4.15 eV, and at 5.18 eV all of them do, a spread of 1.03 eV. The first polarisation lies at 14° from b and the last at 39° from c, 89° apart.", "Up to 11 eV, the mean ε₂, smoothed by 0.1 eV, has peaks of 14 at 4.7 eV, 0.20 at 7.7 eV and 0.50 at 9.5 eV.", "The mean indices, the absorption, its onsets and the efficiency are from n and k averaged over the three principal polarisations, whose permittivities are the eigenvalues of the complex tensor. The electronic permittivity is the mean of those eigenvalues in the static limit, and so needn't be the mean index squared.", "At photon energies where a polarisation has a negative ε₁ and an ε₂ under 0.05, it reflects light and hardly absorbs it, so its k counts as zero in the absorption, the onsets and the efficiency.", "The remaining notes are on the crystal's structure and ground state.", "The crystal's relaxation began in space group I4_1/a with 12 atoms in the primitive cell, and didn't keep that symmetry."]}, "run_times": {"this_property": ["HSE06 single point with band energies (12 atoms, 48 k-points, bands at 8 k-points): 37 s on 16 vCPUs (Intel Xeon).", "r²SCAN single point with independent-particle optics, 2 runs (12 atoms, 100 k-points): 52 s (1 k-point for the optics, 21 empty bands) and 22 min (40 empty bands, k·p interpolation between the k-points) on 4 vCPUs (Intel Xeon).", "Together these used 1.7 vCPU-hours."]}}